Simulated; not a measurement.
{"formula": "Sc3Au2Sn3", "space_group": "P-62m", "property": "Bader charges", "method": {"name": "r²SCAN, with Bader's analysis of the density", "program": "our DFT code", "known_error": "In our tests on over 100 crystals, our DFT code's and VASP's mean charges of an element differed by 0.01 e in the median, and by about 0.3 e at most, in perchlorates, where our DFT code's match a calculation with all the electrons."}, "notes": ["A Bader charge is not an oxidation state: in a salt it's usually smaller, and in an alloy it also counts how the atoms share the space.", "Our own script averages the atoms' charges, and gives any maximum of the density on a bond between two like atoms of a non-metal or metalloid to those atoms.", "Electrons between the atoms, as in an electride, count as an atom's unless the density has a maximum there.", "The values leave out spin–orbit coupling."], "structure": {"cell": {"a": 7.636, "c": 3.378}, "sites": [["Sc", "3f", 0.38, 0, 0], ["Au", "2d", "1/3", "2/3", 0.5], ["Sn", "3g", 0.7455, 0, 0.5]], "relaxed_in": "r²SCAN", "starting_structure": "a calculated one from the Alexandria database"}, "values": {"mean_charges_e": {"Sc": 1.54, "Au": -1.53, "Sn": -0.52}, "mean_basin_volumes_Å3": {"Sc": 11.7, "Au": 26.6, "Sn": 27.5}}, "ground_state": {"method": "r²SCAN", "program": "our DFT code", "energy_above_hull_meV_per_atom": 123, "magnetic_order": "none"}, "run_times": {"this_property": ["Our DFT code, r²SCAN single point with Bader charges (8 atoms, 735 k-points): 21 s on 4 vCPUs (AMD EPYC)."]}}